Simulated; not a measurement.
{"formula": "KC4N3", "space_group": "P-1", "property": "spin–orbit splittings at the band edges", "method": {"name": "r²SCAN with spin–orbit coupling", "program": "dft", "known_error": "In our tests on 11 semiconductors with no atom heavier than tellurium, r²SCAN's split-off energies were typically 5% under the measured ones (in Carrier and Wei, arXiv:cond-mat/0403409), while its gaps are usually too narrow, and its spin splittings have had only one test against measurement (Sakano et al., arXiv:1205.3005)."}, "notes": ["The bands, and so the gap, were made self-consistent with spin–orbit coupling, with no atom moved.", "The crystal has an inversion, which with time reversal keeps every level twofold, so no band's spins are split.", "Coordinates of k are in the reciprocal axes of the conventional cell.", "The remaining notes are on the crystal's structure and ground state.", "The gap in r²SCAN is typically 20 to 30% too narrow, by our tests."], "structure": {"cell": {"a": 3.851, "b": 8.705, "c": 8.831, "alpha": 75.38, "beta": 87.81, "gamma": 90.58}, "sites": [["K", "2i", 0.2149, 0.3269, 0.1996], ["C", "2i", 0.342, 0.0324, 0.8003], ["C", "2i", 0.3347, 0.3114, 0.8032], ["C", "2i", 0.4218, 0.1921, 0.7295], ["C", "2i", 0.4249, 0.7661, 0.4218], ["N", "2i", 0.2786, 0.8985, 0.8546], ["N", "2i", 0.2639, 0.4139, 0.8611], ["N", "2i", 0.2972, 0.7316, 0.5476]], "relaxed_in": "r²SCAN", "starting_structure": "a calculated one from the Materials Project"}, "values": {"r²SCAN_gap_without_the_coupling_eV": 4.18, "r²SCAN_gap_with_the_coupling_eV": 4.17, "valence_top_at": "near k = (0.01, 0.13, −0.28)", "conduction_bottom_at": "near k = (0, 0.25, −0.42)", "valence_spin_splitting_meV": 0, "valence_spin_splitting_coefficient_α_eV_Å": 0, "conduction_spin_splitting_meV": 0, "conduction_spin_splitting_coefficient_α_eV_Å": 0}, "ground_state": {"method": "r²SCAN", "program": "dft", "energy_above_hull_meV_per_atom": 278, "magnetic_order": "none"}, "notes_on_the_results": {"notes": ["Without the coupling, neither edge is a threefold level that lies clear of the other bands, so no split-off energy is given."]}, "run_times": {"this_property": ["r²SCAN+SOC single point with band energies (16 atoms, 48 k-points, with a search for the band edges over many further k-points): 12 s on 16 vCPUs (AMD EPYC)."]}}